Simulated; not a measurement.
{"formula": "Ni5ZrO4(BO3)2", "space_group": "Pmc2_1", "property": "electric field gradients and quadrupole couplings", "method": {"name": "r²SCAN+U (U = 2.4 eV on Ni)", "program": "our DFT code", "known_error": "In our tests on 74 crystals, none a known magnet or with a U, 83 quadrupole couplings lay typically 10% from the measured ones, but small ones can be far off, and in four salts with nearly degenerate d orbitals Fe's Mössbauer splittings were mostly 1.6 to 3 times too large."}, "notes": ["The gradients are for atoms at rest. Vzz is the tensor's principal value of largest size. A coupling is the size of eQVzz/h, for the isotope's tabulated quadrupole moment Q (Stone, IAEA, INDC(NDS)-0833, 2021). A site's number counts its element's sites in the structure's order.", "The gradients are those of the magnetic state, whose order, uneven filling of the orbitals or slight distortion can give a site a gradient or an asymmetry that the structure's symmetry forbids. Where it makes a site's atoms differ, the largest is given. An NQR line leaves out the hyperfine field of that order, which would split it.", "The remaining notes are on the crystal's structure and ground state.", "In our tests on oxides of divalent Mn or Ni, the gap in r²SCAN with a U was mostly too narrow, by up to 1.8 eV.", "r²SCAN+U can choose the wrong magnetic order, or give one to a crystal that really has none."], "caution": "Some of these results are doubtful; see the notes after them.", "structure": {"cell": {"a": 3.116, "b": 9.248, "c": 12.38}, "sites": [["Ni", "2a", 0, 0.2311, 0], ["Ni", "2a", 0, 0.2346, 0.2767], ["Ni", "2a", 0, 0.2376, 0.5681], ["Ni", "2b", 0.5, 0.0112, 0.1665], ["Ni", "2b", 0.5, 0.237, 0.7774], ["Zr", "2b", 0.5, 0.4878, 0.3987], ["B", "2b", 0.5, 0.0288, 0.4217], ["B", "2b", 0.5, 0.4759, 0.1417], ["O", "2a", 0, 0.1382, 0.7072], ["O", "2a", 0, 0.1419, 0.1376], ["O", "2a", 0, 0.3502, 0.4269], ["O", "2a", 0, 0.3677, 0.8585], ["O", "2b", 0.5, 0.1018, 0.5187], ["O", "2b", 0.5, 0.1039, 0.3252], ["O", "2b", 0.5, 0.1221, 0.9218], ["O", "2b", 0.5, 0.3764, 0.6373], ["O", "2b", 0.5, 0.3966, 0.0463], ["O", "2b", 0.5, 0.4014, 0.2387]], "relaxed_in": "r²SCAN+U (U = 2.4 eV on Ni)", "starting_structure": "a calculated one from the Materials Project"}, "values": {"sites": {"Ni1": {"Vzz_1e21_V_per_m2": -8.73, "asymmetry": 0.03, "isotope": "61Ni", "quadrupole_coupling_size_MHz": 34.2, "highest_NQR_line_MHz": 17.1}, "Ni2": {"Vzz_1e21_V_per_m2": -7.19, "asymmetry": 0.06, "isotope": "61Ni", "quadrupole_coupling_size_MHz": 28.2, "highest_NQR_line_MHz": 14.1}, "Ni3": {"Vzz_1e21_V_per_m2": -7.73, "asymmetry": 0.0, "isotope": "61Ni", "quadrupole_coupling_size_MHz": 30.3, "highest_NQR_line_MHz": 15.1}, "Ni4": {"Vzz_1e21_V_per_m2": 4.27, "asymmetry": 0.08, "isotope": "61Ni", "quadrupole_coupling_size_MHz": 16.7, "highest_NQR_line_MHz": 8.38}, "Ni5": {"Vzz_1e21_V_per_m2": 0.62, "asymmetry": 0.03, "isotope": "61Ni", "quadrupole_coupling_size_MHz": 2.41, "highest_NQR_line_MHz": 1.21}, "Zr": {"Vzz_1e21_V_per_m2": 9.07, "asymmetry": 0.75, "isotope": "91Zr", "quadrupole_coupling_size_MHz": 38.6, "highest_NQR_line_MHz": 10.6}, "B1": {"Vzz_1e21_V_per_m2": 2.8, "asymmetry": 0.07, "Vzz_axis": "along a", "isotope": "11B", "quadrupole_coupling_size_MHz": 2.75, "highest_NQR_line_MHz": 1.38}, "B2": {"Vzz_1e21_V_per_m2": 2.63, "asymmetry": 0.21, "Vzz_axis": "along a", "isotope": "11B", "quadrupole_coupling_size_MHz": 2.59, "highest_NQR_line_MHz": 1.3}, "O1": {"Vzz_1e21_V_per_m2": 4.77, "asymmetry": 0.44, "isotope": "17O", "quadrupole_coupling_size_MHz": 2.95, "highest_NQR_line_MHz": 0.856}, "O2": {"Vzz_1e21_V_per_m2": 4.03, "asymmetry": 0.12, "isotope": "17O", "quadrupole_coupling_size_MHz": 2.5, "highest_NQR_line_MHz": 0.747}, "O3": {"Vzz_1e21_V_per_m2": 3.57, "asymmetry": 0.89, "isotope": "17O", "quadrupole_coupling_size_MHz": 2.21, "highest_NQR_line_MHz": 0.596}, "O4": {"Vzz_1e21_V_per_m2": 0.91, "asymmetry": 0.22, "isotope": "17O", "quadrupole_coupling_size_MHz": 0.566, "highest_NQR_line_MHz": 0.168}, "O5": {"Vzz_1e21_V_per_m2": -6.19, "asymmetry": 0.71, "isotope": "17O", "quadrupole_coupling_size_MHz": 3.83, "highest_NQR_line_MHz": 1.06}, "O6": {"Vzz_1e21_V_per_m2": -7.07, "asymmetry": 0.61, "isotope": "17O", "quadrupole_coupling_size_MHz": 4.37, "highest_NQR_line_MHz": 1.23}, "O7": {"Vzz_1e21_V_per_m2": -5.1, "asymmetry": 0.96, "isotope": "17O", "quadrupole_coupling_size_MHz": 3.16, "highest_NQR_line_MHz": 0.841}, "O8": {"Vzz_1e21_V_per_m2": 5.27, "asymmetry": 0.91, "isotope": "17O", "quadrupole_coupling_size_MHz": 3.26, "highest_NQR_line_MHz": 0.876}, "O9": {"Vzz_1e21_V_per_m2": -5.52, "asymmetry": 0.97, "isotope": "17O", "quadrupole_coupling_size_MHz": 3.42, "highest_NQR_line_MHz": 0.908}, "O10": {"Vzz_1e21_V_per_m2": 5.44, "asymmetry": 0.95, "isotope": "17O", "quadrupole_coupling_size_MHz": 3.37, "highest_NQR_line_MHz": 0.898}}}, "ground_state": {"method": "r²SCAN+U", "program": "our DFT code", "energy_above_hull_meV_per_atom": 51, "magnetic_order": "ferrimagnetic", "kind_of_order_is_decided_in_this_method": false}, "notes_on_the_results": {"notes": ["By Löwdin's projections, B1's p orbital along the axis of Vzz holds 0.52 electrons, and the two across it 0.63 each on average; B2's p orbital along the axis of Vzz holds 0.53 electrons, and the two across it 0.64 each on average. These counts move charge from anions to cations, so they compare only between sites with like neighbours, and to about 0.03 electron. In our tests an imbalance of under 0.2 electron followed the gradient poorly.", "The gradient at Ni1, Ni2, Ni3, Ni4 and Ni5 is less sure than the known error says. In our repeats of gradients over 0.3 × 10²¹ V/m² that passed our other checks, our DFT code's and VASP's sizes differed by over a quarter at 17 of 48 sites of Ni and 12 of 44 of Ir, against 4% of all others.", "Where the asymmetry is near 1, Vzz's sign and axis say little.", "The remaining notes are on the crystal's structure and ground state.", "The magnetic order is undecided, since the lowest states are too close to rank with confidence."]}, "run_times": {"this_property": ["Our DFT code, r²SCAN+U single point with electric field gradients (36 atoms, 96 k-points, spin-polarised): 2.0 min on 16 vCPUs (AMD EPYC).", "Our DFT code, r²SCAN+U single point (36 atoms, 96 k-points, spin-polarised): 2.6 min on 16 vCPUs (AMD EPYC).", "Together these used 73 vCPU-minutes."]}}